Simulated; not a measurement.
{"formula": "K3AsS4", "space_group": "Pnma", "property": "surface energy and band edges", "of": {"face": "(0 1 1)", "termination": "half a plane of S, with S at 0.84 Å beneath it as cut"}, "method": {"name": "r²SCAN+rVV10 on a slab, with HSE06 for the band edges that are marked so", "program": "dft", "known_error": "In our tests on ten faces, ionisation energies were on average 0.4 eV off in HSE06 and 0.8 in r²SCAN, and up to 1.1 and 1.7 too low (MgO), and seven faces' affinities 0.3 and 0.4 eV off on average, and up to 0.9 and 1.2; the surface energy is untested."}, "notes": ["The band edges are the crystal's own, and leave out the face's states in the gap.", "The cut leaves half of one plane on each side, and a face that ends in a whole plane can have very different values.", "The cut breaks 18.9 K–S (3.09 to 3.65 Å) bonds per nm², for the two new faces together.", "The slab is bare and stoichiometric. A learned potential (PET-OMat) chose its cut and starting positions, from which r²SCAN+rVV10 relaxed it, with its middle held. A reconstruction may have been missed.", "The remaining notes are on the crystal's structure and ground state.", "The gap in r²SCAN+rVV10 is typically 20 to 30% too narrow, by our tests."], "values": {"surface_energy_J_per_m2": 0.37, "ionisation_energy_eV": 5.76, "electron_affinity_eV": 3.23, "ionisation_energy_hse06_eV": 6.22, "electron_affinity_hse06_eV": 2.91, "gap_at_face_eV": 2.27, "filled_surface_states_above_valence_top_eV": 0.26, "tensile_surface_stress_averaged_over_directions_N_per_m": 0.3, "outer_atoms_move_out_from_slab_middle_A": {"S": 0.15}}, "structure": {"cell": {"a": 9.045, "b": 10.523, "c": 9.244}, "sites": [["K", "4c", 0.1406, 0.25, 0.0842], ["K", "8d", 0.0554, 0.5435, 0.299], ["As", "4c", 0.2198, 0.25, 0.5209], ["S", "4c", 0.0043, 0.25, 0.4142], ["S", "4c", 0.1896, 0.25, 0.7536], ["S", "8d", 0.161, 0.5793, 0.9617]], "relaxed_in": "r²SCAN+rVV10", "starting_structure": "a calculated one from the Materials Project", "slab": {"atoms": 96, "thickness_A": 20.8, "surface_cell": {"a": 9.04, "b": 14.01, "gamma": 90.0}}}, "ground_state": {"method": "r²SCAN+rVV10", "program": "dft", "energy_above_hull_meV_per_atom": 0, "magnetic_order": "none"}, "notes_on_the_results": {"notes": ["Another cut of this face gives 0.33 J/m².", "The remaining notes are on the crystal's structure and ground state.", "The crystal's relaxation began in space group Pna2_1 with 32 atoms in the primitive cell, and ended within 0.03 Å of the higher symmetry of space group Pnma.", "An estimate puts this formula's other structure higher. It rests on a stored DFT result in the DFT code's r²SCAN, shifted by a fit to the scale of the DFT code's r²SCAN+rVV10. Only the shift depends on a structure that a learned potential relaxed."]}, "run_times": {"this_property": ["The learned potential PET-OMat, first guess at the structure, which DFT may not use (32 atoms): 11 s on 4 vCPUs (AMD EPYC).", "The learned potential PET-OMat, screening and relaxations of candidate slabs, 3 runs (at most 128 atoms): from 1.9 min (1 face) to 18 min (14 faces) on 16 vCPUs (AMD EPYC), summing to 22 min.", "r²SCAN+rVV10 relaxation in a fixed cell, 8 runs (4 k-points, cell with vacuum): from 43 s (32 atoms, 6 steps) to 93 s (96 atoms, 5 steps) on 16 vCPUs (Intel Xeon), summing to 8.5 min.", "r²SCAN+rVV10 single point, 15 runs: from 10 s (32 atoms, 3×3×3 k-mesh) to 85 s (96 atoms, 6 k-points, cell with vacuum) on 16 vCPUs (Intel Xeon), summing to 9.2 min.", "r²SCAN+rVV10 single point with band energies, 5 runs: from 14 s (32 atoms, 3×3×3 k-mesh, bands at 1 k-point) to 4.0 min (96 atoms, 6 k-points, bands at 12 k-points, cell with vacuum) on 16 vCPUs (Intel Xeon), summing to 12 min.", "r²SCAN+rVV10 single point with band energies (32 atoms, 8 k-points, bands at 1 k-point): 19 s on 4 vCPUs (Intel Xeon).", "HSE06 single point with band energies (32 atoms, 12 k-points, bands at 1 k-point): 23 s on 32 vCPUs (Intel Xeon).", "HSE06 single point, 4 runs (cell with vacuum): from 76 s (32 atoms, 4 k-points) to 3.4 min (64 atoms, 4 k-points) on 16 vCPUs (Intel Xeon), summing to 9.7 min.", "Together these used 16 vCPU-hours.", "These runs were for 4 cuts of its faces together."]}}